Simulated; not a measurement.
{"formula": "GaAl4P5", "space_group": "Imm2", "property": "point defect", "of": {"defect": "Ga on Al's site", "site": ["Al", "4d", 0, 0.4002, 0]}, "method": {"name": "HSE06 supercell at one k-point, with the atoms held where r²SCAN left them after a search in PBEsol, and corrected for its size", "program": "VASP 6.6.1, with our DFT code for the band gap and the permittivities, and pydefect 0.10.1 for the correction", "known_error": "This sort of defect wasn't checked systematically, but donors' levels deeper than 0.1 eV were 0.3 eV from measured ones on average, and anion vacancies' 0.5 eV."}, "notes": ["VASP then ran HSE06 on one of the defect's structures and on the perfect cell, with the atoms held. Those are the states that were stable in r²SCAN or might become so, and the hybrid hasn't tested any other charge. The valence-band top is the perfect cell's highest level, moved by r²SCAN's step from its k-point to the true top, and the gap of 2.3 eV is HSE06's by our DFT code.", "An electron that might trap itself beside it wasn't sought. Only the nearest neighbours are listed, so longer bonds may be left out.", "The remaining notes are on the crystal's structure and ground state.", "The gap in r²SCAN is typically 20 to 30% too narrow, by our tests."], "structure": {"cell": {"a": 3.873, "b": 19.354, "c": 5.471}, "sites": [["Ga", "2a", 0, 0, 0], ["Al", "4d", 0, 0.1998, 0.0002], ["Al", "4d", 0, 0.4002, 0], ["P", "2b", 0, 0.5, 0.7497], ["P", "4d", 0, 0.0999, 0.7497], ["P", "4d", 0, 0.3, 0.7502]], "relaxed_in": "r²SCAN", "starting_structure": "a guess, made by putting other elements into another crystal's structure, and relaxing or resizing it with learned potentials"}, "values": {"host_band_gap_eV": 2.27, "stable_charges": [0], "transition_levels": []}, "ground_state": {"method": "r²SCAN", "program": "our DFT code", "energy_above_hull_meV_per_atom": 2, "magnetic_order": "none"}, "notes_on_the_results": {"notes": ["Charges from +2 to −2 were calculated, in a supercell of 50 atoms whose images lie 9.5 Å apart. There, at one mean-value k-point, away from Γ, VASP relaxed 14 defect structures with PBEsol, and then, with r²SCAN, the best at each charge that the defect held. A relaxation stops, often at its first step in the second functional, once it is predicted to gain under 4 meV more in the first or 8 meV in the second, and that gain is counted. One that runs out of steps may have up to 50 meV left. The size correction (after Kumagai and Oba) uses a static permittivity of 9.9. Of two sites it is on the one that is lowest at a charge of 0, by 0.01 eV in PBEsol. Its other charges were started only there, and on another site its levels may differ.", "The defect is neutral at every Fermi level, with no level found in the gap. No positive state was found to be stable in the gap. No negative state was found to be stable in the gap.", "Counting from the valence-band top, the study from r²SCAN's energies, in the same gap, has no level in the gap.", "At a charge of 0, it has 4 P at 2.38 Å, where Al had 4 P at 2.37 Å."]}, "run_times": {"this_property": ["Our DFT code, r²SCAN single point (10 atoms, 48 k-points): 7 s on 4 vCPUs (AMD EPYC).", "Our DFT code, HSE06 single point with band energies (10 atoms, 64 k-points, bands at 2 k-points): 63 s on 16 vCPUs (AMD EPYC).", "Our DFT code, r²SCAN single point with band energies (10 atoms, 144 k-points, bands at 4 k-points): 11 s on 4 vCPUs (AMD EPYC).", "Our DFT code, r²SCAN DFPT Γ-point phonons, permittivity and Born charges with their ground state (10 atoms, 80 k-points, further k-points of its own for the field's response): 35 s on 16 vCPUs (AMD EPYC).", "pydefect, finite-size charge corrections, 13 runs: 2 to 3 s each on 4 vCPUs, summing to 27 s.", "Its runs, timed or not, include those on the perfect crystal, and the semilocal search for the defect's structures."]}}